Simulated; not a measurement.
{"material": "amorphous Ta₀.₆P₀.₄O₂.₅ on Si", "family": "amorphous insulators on silicon, germanium and other cubic channels", "design": {"channel": "Si", "host": "Ta", "guest": "P", "share": 0.4, "nitrogen": 0}, "what": "one periodic stack of amorphous Ta₀.₆P₀.₄O₂.₅ and Si(001), with two interfaces", "formula": "Ta19O96P13Si88", "method": "A stack is periodic, with two abrupt interfaces on Si(001), and has no native oxide, interlayer, hydrogen or fixed charge. The insulator has just enough extra anions to take the electrons of the faces' cut bonds. The insulator was melted and quenched between the faces by the learned potential PET-MAD, with every mass set to 25 u, under restraints that keep the channel whole, its back bonds free of anions, the anions apart and the film unpolarised. Then r²SCAN relaxed it for up to about eight steps at one k-point, with the channel's inner planes held, and lined up the two sides by the potentials at their atoms. The insulator's edges are medians over 6 cells of the glass alone, which PET-MAD quenched and r²SCAN relaxed. They are from PBE0 with 1/ε∞ of exact exchange, in one snapshot of PET-MAD's zero-point and 300 K vibrations. The channel's edges are HSE06's at r²SCAN's lattice, with the valence edge raised as spin–orbit coupling raises r²SCAN's. The code is our DFT code, but for the channel's lattice and spin–orbit shift and the glass's ε∞, which are VASP's.", "check_against_measurements": {"summary": "This method failed its check, against internal photoemission from one group on 12 channels and photoemission from seven groups on silicon. Between channels, a change in the insulator's conduction edge over the channel's valence edge was 0.68 eV off (root mean square), where 0.5 was allowed and predicting no change gives 0.70. A change of insulator was 0.69 eV off for electrons, against 0.64, and 0.87 for holes, against 0.92. Without silica, both were about twice as far off as predicting no change. Against internal photoemission, the conduction edges of insulators other than silica lay 0.5 eV too low on silicon, on average, and 0.5 eV too high on germanium. Barriers for holes were 0.7 eV too high on average, and Al₂O₃'s and HfO₂'s on silicon 0.9 to 2.3 eV too high. Nine of the alloy channels weren't compared, SiGe among them. The channel's gap, which the barrier for electrons subtracts, is unchecked, as are the density, the permittivity and the bonds.", "properties": {}}, "caveats": ["The potential feels no long-range field, and it sets where the ions near the interface end up, and so the interface's dipole. Melting eight pairs again in r²SCAN moved their mean barriers by up to 0.7 eV, and the standard errors leave that out.", "A stack has a gap if r²SCAN gives it over 0.3 eV at its one k-point. The others are averaged in, and the mean is unsound if they are the majority.", "By our own rule, a cell is partly crystallised if its cations' strongest Bragg peak is over half a perfect crystal's. Glassy ones have 0.15 to 0.4 of it, and some lie between.", "The hybrid's gaps of these glasses can miss those of real films by about 2 eV either way. Silica's is 9.9 eV against a measured 8.9 (Afanas'ev and Stesmans, 2000)."], "against_photoemission": "This very pair wasn't compared. In the check's Ta₂O₅ on Si, the barrier for holes is 0.53 eV above one group's measured value. This design may miss by another amount.", "this_stack": {"electron_barrier_ev": 0.712, "hole_barrier_ev": 4.477, "r2scan_gap_at_one_k_point_ev": 0.421}, "mean_of_all_stacks": {"electron_barrier_ev": 1.195, "hole_barrier_ev": 3.993, "percent_with_a_gap": 60.0}, "partly_crystallised": false, "strongest_bragg_peak_of_the_cations": 0.189, "mean_atom_of_the_channel_faces": {"bonds_to_insulator_anions": 2.125, "bonds_to_insulator_cations": 0.0, "bonds_along_the_face": 0.0, "share_with_under_four_bonds": 0.062}, "largest_force_left_ev_angstrom": 0.221, "quench_ps": 13.8, "structure_from_learned_potential": {"lattice_angstrom": [[10.88, 0.0, 0.0], [0.0, 10.88, 0.0], [0.0, 0.0, 33.53]], "sites_fractional": [["Si", 0.0251, 0.0023, 0.4083], ["Si", 0.2286, 0.2152, 0.4092], ["Si", 0.9606, 0.4997, 0.4095], ["Si", 0.2958, 0.7612, 0.4059], ["Si", 0.4741, 0.993, 0.4034], ["Si", 0.7672, 0.2803, 0.4071], ["Si", 0.5276, 0.5058, 0.4037], ["Si", 0.719, 0.7258, 0.4059], ["Si", 0.1203, 0.3792, 0.3734], ["Si", 0.3632, 0.1243, 0.3612], ["Si", 0.1336, 0.8643, 0.3671], ["Si", 0.3846, 0.616, 0.3638], ["Si", 0.6335, 0.3737, 0.3605], ["Si", 0.8781, 0.1229, 0.3703], ["Si", 0.6225, 0.8794, 0.3666], ["Si", 0.864, 0.6268, 0.3623], ["Si", 0.0011, 0.2521, 0.328], ["Si", 0.2453, 0.9933, 0.3231], ["Si", 0.0003, 0.7495, 0.3255], ["Si", 0.2456, 0.4954, 0.3272], ["Si", 0.4981, 0.2488, 0.3242], ["Si", 0.7525, 0.0023, 0.3269], ["Si", 0.5025, 0.7513, 0.3244], ["Si", 0.7499, 0.501, 0.3211], ["Si", 0.125, 0.125, 0.2839], ["Si", 0.375, 0.375, 0.2839], ["Si", 0.125, 0.625, 0.2839], ["Si", 0.375, 0.875, 0.2839], ["Si", 0.625, 0.125, 0.2839], ["Si", 0.875, 0.375, 0.2839], ["Si", 0.625, 0.625, 0.2839], ["Si", 0.875, 0.875, 0.2839], ["Si", 0.0, 0.0, 0.2434], ["Si", 0.25, 0.25, 0.2434], ["Si", 0.0, 0.5, 0.2434], ["Si", 0.25, 0.75, 0.2434], ["Si", 0.5, 0.0, 0.2434], ["Si", 0.75, 0.25, 0.2434], ["Si", 0.5, 0.5, 0.2434], ["Si", 0.75, 0.75, 0.2434], ["Si", 0.125, 0.375, 0.2028], ["Si", 0.375, 0.125, 0.2028], ["Si", 0.125, 0.875, 0.2028], ["Si", 0.375, 0.625, 0.2028], ["Si", 0.625, 0.375, 0.2028], ["Si", 0.875, 0.125, 0.2028], ["Si", 0.625, 0.875, 0.2028], ["Si", 0.875, 0.625, 0.2028], ["Si", 0.0, 0.25, 0.1622], ["Si", 0.25, 0.0, 0.1622], ["Si", 0.0, 0.75, 0.1622], ["Si", 0.25, 0.5, 0.1622], ["Si", 0.5, 0.25, 0.1622], ["Si", 0.75, 0.0, 0.1622], ["Si", 0.5, 0.75, 0.1622], ["Si", 0.75, 0.5, 0.1622], ["Si", 0.125, 0.125, 0.1217], ["Si", 0.375, 0.375, 0.1217], ["Si", 0.125, 0.625, 0.1217], ["Si", 0.375, 0.875, 0.1217], ["Si", 0.625, 0.125, 0.1217], ["Si", 0.875, 0.375, 0.1217], ["Si", 0.625, 0.625, 0.1217], ["Si", 0.875, 0.875, 0.1217], ["Si", 0.9909, 0.0063, 0.0809], ["Si", 0.2407, 0.2586, 0.0786], ["Si", 0.0011, 0.4962, 0.0785], ["Si", 0.2468, 0.7559, 0.0802], ["Si", 0.498, 0.9988, 0.0814], ["Si", 0.7475, 0.2539, 0.0828], ["Si", 0.4923, 0.5052, 0.0821], ["Si", 0.7546, 0.7489, 0.0811], ["Si", 0.1132, 0.3721, 0.0299], ["Si", 0.3636, 0.1211, 0.0431], ["Si", 0.1072, 0.8754, 0.0411], ["Si", 0.3765, 0.6323, 0.0396], ["Si", 0.6182, 0.3776, 0.0449], ["Si", 0.8695, 0.1378, 0.0401], ["Si", 0.6315, 0.8782, 0.0418], ["Si", 0.8626, 0.6113, 0.0397], ["Si", 0.94, 0.275, 0.9894], ["Si", 0.2033, 0.0322, 0.0052], ["Si", 0.004, 0.7224, 0.0009], ["Si", 0.2302, 0.5357, 0.997], ["Si", 0.5126, 0.2294, 0.0081], ["Si", 0.7247, 0.0316, 0.0016], ["Si", 0.5407, 0.7275, 0.0021], ["Si", 0.724, 0.4891, 0.9963], ["Ta", 0.928, 0.7388, 0.5638], ["O", 0.3203, 0.2416, 0.4452], ["Ta", 0.0622, 0.7562, 0.7719], ["O", 0.9177, 0.6397, 0.7902], ["O", 0.8365, 0.1885, 0.6337], ["O", 0.871, 0.3827, 0.4201], ["Ta", 0.4996, 0.2472, 0.4591], ["Ta", 0.2515, 0.2188, 0.826], ["O", 0.4027, 0.1779, 0.8524], ["O", 0.6155, 0.1323, 0.991], ["O", 0.3914, 0.9737, 0.7097], ["O", 0.8788, 0.9729, 0.6625], ["O", 0.9216, 0.8622, 0.5224], ["O", 0.9668, 0.1498, 0.6974], ["O", 0.6528, 0.954, 0.802], ["Ta", 0.5472, 0.1217, 0.8806], ["O", 0.8298, 0.1178, 0.7787], ["O", 0.5297, 0.786, 0.6105], ["O", 0.7487, 0.8914, 0.7322], ["O", 0.266, 0.9765, 0.8935], ["O", 0.399, 0.6511, 0.7578], ["Ta", 0.3347, 0.5788, 0.9], ["O", 0.9199, 0.6443, 0.6177], ["O", 0.948, 0.5463, 0.9121], ["O", 0.484, 0.4311, 0.7912], ["O", 0.6393, 0.4446, 0.9514], ["O", 0.1048, 0.7074, 0.5658], ["P", 0.6939, 0.773, 0.7128], ["O", 0.6179, 0.6197, 0.4163], ["Ta", 0.3739, 0.8039, 0.7298], ["O", 0.5043, 0.2484, 0.51], ["P", 0.8478, 0.1165, 0.6697], ["O", 0.7875, 0.9911, 0.9593], ["O", 0.1663, 0.1744, 0.876], ["O", 0.9764, 0.9093, 0.4424], ["Ta", 0.4238, 0.6493, 0.6364], ["O", 0.5101, 0.0712, 0.4417], ["O", 0.5043, 0.935, 0.8571], ["Ta", 0.9294, 0.7629, 0.4748], ["O", 0.1629, 0.5075, 0.4607], ["O", 0.0933, 0.0373, 0.6466], ["O", 0.893, 0.6396, 0.5213], ["O", 0.043, 0.8104, 0.6598], ["P", 0.102, 0.141, 0.6804], ["O", 0.596, 0.741, 0.8272], ["O", 0.9098, 0.2044, 0.9456], ["O", 0.0933, 0.1762, 0.7974], ["O", 0.2659, 0.621, 0.5191], ["O", 0.2525, 0.3804, 0.817], ["O", 0.1049, 0.7306, 0.4821], ["O", 0.5183, 0.6584, 0.8942], ["O", 0.1637, 0.4825, 0.5731], ["O", 0.8702, 0.5192, 0.7104], ["O", 0.4492, 0.8694, 0.7856], ["P", 0.208, 0.6052, 0.5636], ["O", 0.7406, 0.6755, 0.8817], ["O", 0.0501, 0.02, 0.9177], ["O", 0.5898, 0.2609, 0.9123], ["O", 0.2483, 0.459, 0.7378], ["O", 0.8754, 0.8903, 0.8901], ["O", 0.1681, 0.6311, 0.794], ["O", 0.2794, 0.9451, 0.9718], ["P", 0.2006, 0.6267, 0.4772], ["O", 0.451, 0.4332, 0.9052], ["O", 0.1236, 0.1109, 0.421], ["O", 0.1199, 0.635, 0.9886], ["O", 0.1694, 0.5265, 0.8889], ["O", 0.943, 0.7617, 0.9573], ["O", 0.0857, 0.5246, 0.6731], ["Ta", 0.6982, 0.0486, 0.7531], ["O", 0.3207, 0.1455, 0.7796], ["O", 0.4921, 0.8029, 0.9626], ["O", 0.7792, 0.7308, 0.6802], ["O", 0.7716, 0.7736, 0.4483], ["O", 0.9166, 0.1265, 0.8592], ["O", 0.5558, 0.5676, 0.6474], ["O", 0.4888, 0.4226, 0.4407], ["O", 0.9794, 0.9034, 0.7868], ["O", 0.3593, 0.5835, 0.8425], ["O", 0.3527, 0.2733, 0.6966], ["O", 0.6779, 0.2478, 0.4431], ["O", 0.2976, 0.694, 0.4499], ["Ta", 0.8113, 0.5524, 0.76], ["O", 0.3823, 0.8793, 0.4145], ["P", 0.1437, 0.0354, 0.8847], ["O", 0.8412, 0.3917, 0.9854], ["O", 0.0217, 0.689, 0.8651], ["P", 0.6014, 0.4031, 0.8131], ["P", 0.6153, 0.6481, 0.8634], ["O", 0.4556, 0.3094, 0.9689], ["Ta", 0.3128, 0.5366, 0.7897], ["O", 0.1869, 0.1012, 0.7128], ["P", 0.0332, 0.5402, 0.8748], ["Ta", 0.3764, 0.1345, 0.728], ["Ta", 0.8978, 0.7295, 0.9042], ["P", 0.5341, 0.369, 0.9351], ["O", 0.9987, 0.4567, 0.8426], ["O", 0.7433, 0.1143, 0.6999], ["O", 0.5605, 0.7964, 0.7046], ["O", 0.3253, 0.4983, 0.6526], ["Ta", 0.3785, 0.8941, 0.9316], ["O", 0.1338, 0.2644, 0.6621], ["O", 0.2124, 0.8264, 0.7496], ["O", 0.001, 0.7189, 0.7237], ["O", 0.4804, 0.0393, 0.9238], ["O", 0.3057, 0.7451, 0.9109], ["O", 0.1161, 0.1394, 0.9913], ["O", 0.713, 0.424, 0.7833], ["P", 0.9978, 0.9252, 0.6395], ["Ta", 0.9588, 0.6399, 0.6712], ["O", 0.6462, 0.6282, 0.9901], ["O", 0.6284, 0.5186, 0.8439], ["Ta", 0.2278, 0.4131, 0.6852], ["O", 0.6948, 0.6737, 0.7476], ["O", 0.3206, 0.6525, 0.588], ["Ta", 0.9742, 0.0665, 0.8117], ["O", 0.7433, 0.7729, 0.5803], ["O", 0.3035, 0.5273, 0.9549], ["O", 0.6166, 0.2833, 0.8333], ["O", 0.1009, 0.9761, 0.8453], ["O", 0.5499, 0.1343, 0.7465], ["P", 0.6498, 0.8545, 0.6015], ["O", 0.9497, 0.611, 0.441], ["Ta", 0.868, 0.0652, 0.9136], ["O", 0.3428, 0.7344, 0.6801], ["O", 0.7108, 0.074, 0.8852], ["O", 0.9705, 0.9098, 0.5965], ["P", 0.5437, 0.8782, 0.818]]}, "structure_after_r2scan": {"lattice_angstrom": [[10.88, 0.0, 0.0], [0.0, 10.88, 0.0], [0.0, 0.0, 33.53]], "sites_fractional": [["Si", 0.0265, 0.0041, 0.4077], ["Si", 0.2298, 0.2128, 0.4094], ["Si", 0.9831, 0.4947, 0.4218], ["Si", 0.2923, 0.7586, 0.4031], ["Si", 0.4677, 0.9867, 0.4061], ["Si", 0.7771, 0.2847, 0.4101], ["Si", 0.5295, 0.5062, 0.4042], ["Si", 0.7143, 0.7274, 0.4067], ["Si", 0.12, 0.3772, 0.3704], ["Si", 0.3659, 0.1219, 0.3616], ["Si", 0.1328, 0.8654, 0.3669], ["Si", 0.3877, 0.6153, 0.3631], ["Si", 0.6407, 0.3752, 0.3629], ["Si", 0.8778, 0.1241, 0.3719], ["Si", 0.6189, 0.8801, 0.3665], ["Si", 0.8663, 0.6311, 0.3645], ["Si", 0.9985, 0.2497, 0.3278], ["Si", 0.2459, 0.9939, 0.3232], ["Si", 0.0007, 0.7489, 0.3257], ["Si", 0.2469, 0.4966, 0.3264], ["Si", 0.5022, 0.2507, 0.3255], ["Si", 0.7521, 0.0036, 0.3275], ["Si", 0.503, 0.751, 0.324], ["Si", 0.7545, 0.5023, 0.3226], ["Si", 0.125, 0.125, 0.2839], ["Si", 0.375, 0.375, 0.2839], ["Si", 0.125, 0.625, 0.2839], ["Si", 0.375, 0.875, 0.2839], ["Si", 0.625, 0.125, 0.2839], ["Si", 0.875, 0.375, 0.2839], ["Si", 0.625, 0.625, 0.2839], ["Si", 0.875, 0.875, 0.2839], ["Si", 0.0, 0.0, 0.2434], ["Si", 0.25, 0.25, 0.2434], ["Si", 0.0, 0.5, 0.2434], ["Si", 0.25, 0.75, 0.2434], ["Si", 0.5, 0.0, 0.2434], ["Si", 0.75, 0.25, 0.2434], ["Si", 0.5, 0.5, 0.2434], ["Si", 0.75, 0.75, 0.2434], ["Si", 0.125, 0.375, 0.2028], ["Si", 0.375, 0.125, 0.2028], ["Si", 0.125, 0.875, 0.2028], ["Si", 0.375, 0.625, 0.2028], ["Si", 0.625, 0.375, 0.2028], ["Si", 0.875, 0.125, 0.2028], ["Si", 0.625, 0.875, 0.2028], ["Si", 0.875, 0.625, 0.2028], ["Si", 0.0, 0.25, 0.1622], ["Si", 0.25, 0.0, 0.1622], ["Si", 0.0, 0.75, 0.1622], ["Si", 0.25, 0.5, 0.1622], ["Si", 0.5, 0.25, 0.1622], ["Si", 0.75, 0.0, 0.1622], ["Si", 0.5, 0.75, 0.1622], ["Si", 0.75, 0.5, 0.1622], ["Si", 0.125, 0.125, 0.1217], ["Si", 0.375, 0.375, 0.1217], ["Si", 0.125, 0.625, 0.1217], ["Si", 0.375, 0.875, 0.1217], ["Si", 0.625, 0.125, 0.1217], ["Si", 0.875, 0.375, 0.1217], ["Si", 0.625, 0.625, 0.1217], ["Si", 0.875, 0.875, 0.1217], ["Si", 0.9943, 0.0032, 0.0807], ["Si", 0.2435, 0.2561, 0.0791], ["Si", 0.0013, 0.4966, 0.0792], ["Si", 0.2498, 0.7519, 0.0796], ["Si", 0.4999, 0.9964, 0.0803], ["Si", 0.7524, 0.2491, 0.0834], ["Si", 0.4953, 0.5012, 0.0821], ["Si", 0.7535, 0.75, 0.0808], ["Si", 0.1148, 0.3705, 0.0324], ["Si", 0.3652, 0.1204, 0.0421], ["Si", 0.1134, 0.8756, 0.0401], ["Si", 0.3756, 0.6218, 0.0385], ["Si", 0.6252, 0.3732, 0.0463], ["Si", 0.872, 0.1328, 0.0398], ["Si", 0.632, 0.8748, 0.0389], ["Si", 0.8621, 0.6105, 0.04], ["Si", 0.9571, 0.2672, 0.9917], ["Si", 0.2065, 0.0333, 0.0035], ["Si", 0.0059, 0.7221, 0.0039], ["Si", 0.2227, 0.5266, 0.997], ["Si", 0.5174, 0.2303, 0.0099], ["Si", 0.7277, 0.0331, 0.9998], ["Si", 0.541, 0.7131, 0.0031], ["Si", 0.7345, 0.478, 0.9974], ["Ta", 0.9385, 0.7243, 0.5643], ["O", 0.3207, 0.2442, 0.4452], ["Ta", 0.1209, 0.7877, 0.7643], ["O", 0.9651, 0.715, 0.7859], ["O", 0.8792, 0.2185, 0.6336], ["O", 0.8862, 0.3798, 0.4271], ["Ta", 0.502, 0.2484, 0.4592], ["Ta", 0.2771, 0.2151, 0.8198], ["O", 0.4254, 0.1819, 0.8468], ["O", 0.6162, 0.1334, 0.9893], ["O", 0.4487, 0.9711, 0.7015], ["O", 0.8955, 0.9862, 0.6497], ["O", 0.9104, 0.853, 0.5236], ["O", 0.0001, 0.1329, 0.6941], ["O", 0.7218, 0.9532, 0.7984], ["Ta", 0.5566, 0.1179, 0.88], ["O", 0.8543, 0.1346, 0.7711], ["O", 0.5338, 0.792, 0.6033], ["O", 0.7749, 0.8936, 0.7249], ["O", 0.2792, 0.9579, 0.8867], ["O", 0.4292, 0.6561, 0.7556], ["Ta", 0.3187, 0.5734, 0.8999], ["O", 0.9505, 0.6411, 0.6194], ["O", 0.9285, 0.5461, 0.8984], ["O", 0.5149, 0.4583, 0.7918], ["O", 0.6625, 0.4197, 0.9512], ["O", 0.1183, 0.6895, 0.5618], ["P", 0.7382, 0.7579, 0.7164], ["O", 0.6171, 0.6207, 0.4191], ["Ta", 0.4302, 0.7983, 0.7218], ["O", 0.5029, 0.2496, 0.5102], ["P", 0.8792, 0.1264, 0.6646], ["O", 0.7976, 0.001, 0.9572], ["O", 0.1939, 0.1658, 0.87], ["O", 0.9765, 0.9143, 0.4438], ["Ta", 0.4409, 0.6363, 0.625], ["O", 0.5078, 0.07, 0.443], ["O", 0.5414, 0.9658, 0.8425], ["Ta", 0.9175, 0.7746, 0.4736], ["O", 0.1102, 0.5019, 0.4548], ["O", 0.1173, 0.0374, 0.6387], ["O", 0.8978, 0.629, 0.5227], ["O", 0.055, 0.8207, 0.6585], ["P", 0.1333, 0.1307, 0.6753], ["O", 0.6331, 0.7574, 0.8283], ["O", 0.9295, 0.2072, 0.9446], ["O", 0.1094, 0.1949, 0.7943], ["O", 0.2452, 0.5759, 0.5108], ["O", 0.2806, 0.3762, 0.8084], ["O", 0.095, 0.7253, 0.4814], ["O", 0.4961, 0.7067, 0.8881], ["O", 0.1706, 0.4628, 0.5738], ["O", 0.9333, 0.531, 0.7259], ["O", 0.5256, 0.8731, 0.7732], ["P", 0.2117, 0.5815, 0.559], ["O", 0.7243, 0.6974, 0.8943], ["O", 0.0675, 0.0198, 0.9115], ["O", 0.5504, 0.2609, 0.912], ["O", 0.277, 0.4656, 0.7349], ["O", 0.877, 0.895, 0.8908], ["O", 0.2074, 0.6548, 0.7912], ["O", 0.2832, 0.9551, 0.9671], ["P", 0.1756, 0.6158, 0.4725], ["O", 0.4665, 0.469, 0.9133], ["O", 0.1253, 0.1101, 0.4225], ["O", 0.1193, 0.6342, 0.9902], ["O", 0.1541, 0.5178, 0.8783], ["O", 0.9425, 0.7566, 0.9588], ["O", 0.1102, 0.5086, 0.6712], ["Ta", 0.7284, 0.0527, 0.7467], ["O", 0.3383, 0.126, 0.7748], ["O", 0.4787, 0.7854, 0.9642], ["O", 0.8277, 0.7104, 0.685], ["O", 0.7599, 0.7885, 0.449], ["O", 0.9311, 0.1175, 0.8543], ["O", 0.5783, 0.5598, 0.6265], ["O", 0.488, 0.4238, 0.4415], ["O", 0.0332, 0.9415, 0.7693], ["O", 0.3622, 0.5711, 0.8437], ["O", 0.38, 0.2675, 0.6967], ["O", 0.6813, 0.2502, 0.4447], ["O", 0.2729, 0.6634, 0.4428], ["Ta", 0.8819, 0.5717, 0.7754], ["O", 0.3778, 0.8712, 0.4197], ["P", 0.1616, 0.0281, 0.8782], ["O", 0.8586, 0.3873, 0.9876], ["O", 0.0281, 0.7098, 0.8664], ["P", 0.6269, 0.4331, 0.8175], ["P", 0.6133, 0.6755, 0.8674], ["O", 0.4596, 0.3264, 0.9739], ["Ta", 0.3411, 0.5419, 0.7878], ["O", 0.2232, 0.0794, 0.7045], ["P", 0.0265, 0.5638, 0.8658], ["Ta", 0.4059, 0.1227, 0.724], ["Ta", 0.8958, 0.7375, 0.9065], ["P", 0.537, 0.3755, 0.9383], ["O", 0.9841, 0.5105, 0.8255], ["O", 0.7722, 0.1183, 0.6938], ["O", 0.6069, 0.7591, 0.7021], ["O", 0.3532, 0.4933, 0.6499], ["Ta", 0.3785, 0.8781, 0.9306], ["O", 0.1638, 0.2582, 0.6606], ["O", 0.278, 0.8476, 0.7456], ["O", 0.0881, 0.7144, 0.7173], ["O", 0.4968, 0.0074, 0.9176], ["O", 0.2815, 0.7316, 0.9143], ["O", 0.1129, 0.1361, 0.9896], ["O", 0.7452, 0.4675, 0.7943], ["P", 0.019, 0.9274, 0.6326], ["Ta", 0.9952, 0.6394, 0.6731], ["O", 0.6402, 0.6103, 0.9883], ["O", 0.6257, 0.5421, 0.8523], ["Ta", 0.2553, 0.4097, 0.6835], ["O", 0.7479, 0.6796, 0.7545], ["O", 0.3362, 0.6284, 0.5767], ["Ta", 0.9946, 0.0777, 0.8047], ["O", 0.7592, 0.7608, 0.5851], ["O", 0.2683, 0.5063, 0.9505], ["O", 0.6371, 0.3124, 0.8371], ["O", 0.1161, 0.9755, 0.8379], ["O", 0.5779, 0.134, 0.7458], ["P", 0.6578, 0.8525, 0.5951], ["O", 0.9246, 0.6215, 0.44], ["Ta", 0.884, 0.0743, 0.9121], ["O", 0.3884, 0.7282, 0.6728], ["O", 0.7253, 0.1056, 0.8869], ["O", 0.0044, 0.8992, 0.5898], ["P", 0.6009, 0.8905, 0.8103]]}, "definitions": "The barrier for holes is the channel's valence edge less the insulator's, and that for electrons is the insulator's conduction edge less the channel's. By our own rule, the glass's valence edge passes over one filled level for every 20 anions, which in oxides usually puts it 0.2 to 0.7 eV under the highest, and with nitrogen can put it further. Its conduction edge passes over up to as many empty levels that are spread over fewer than ten atoms.", "run_times": ["r²SCAN and HSE06 on the channel's crystal in our DFT code (8 atoms): 26 s on 16 vCPUs (Intel Xeon).", "melt, quench and vibrations of the glass with PET-MAD, 6 runs (105 atoms): 2,458 to 2,575 s each on 4 vCPUs (AMD EPYC).", "r²SCAN relaxation of the glass in our DFT code, 6 runs (105 atoms): 384 to 1,016 s each on 16 vCPUs (AMD EPYC, Intel Xeon).", "levels of the glass in our DFT code, once with HSE06 and twice with dielectric-dependent PBE0, 6 runs (105 atoms): 274 to 601 s each on 16 vCPUs (AMD EPYC, Intel Xeon).", "melt and quench of the insulator on the channel with PET-MAD, 10 runs (216 atoms): 609 to 1,135 s each on 16 vCPUs (AMD EPYC, Intel Xeon).", "r²SCAN relaxation of the stack in our DFT code, 10 runs (216 atoms): 138 to 379 s each on 16 vCPUs (AMD EPYC, Intel Xeon)."]}